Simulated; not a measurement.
{"formula": "Ba3Hf2TiO9", "space_group": "P-3m1", "property": "Seebeck coefficient against doping and temperature", "of": {"carriers": "holes"}, "method": {"name": "Boltzmann equation at a constant relaxation time, on r²SCAN's bands with spin–orbit coupling", "program": "The DFT code and BoltzTraP2 26.3.1", "known_error": "In our only tests with gaps over 1 eV in r²SCAN, on three oxides and TiCoSb, whose gaps reach 2.2 eV, it fell short of all 14 measured coefficients, typically by a third."}, "notes": ["BoltzTraP2 interpolated the bands from 172 k-points that symmetry leaves distinct, and misses further points near the edges by about 4 meV.", "Each mass is that of one parabolic band with as many holes and the same conductivity or Seebeck coefficient.", "The values without an axis are for grains of all orientations side by side.", "While one sign of carrier conducts, the coefficient depends on how the relaxation time changes with energy, and not on its length. The second set of values has scattering in proportion to the density of states, which in doped crystals missed measurements by more, nearly always falling short, and sometimes had the wrong sign.", "Doping only moves the Fermi level in the static crystal's bands, which is crude at 10²¹ per cm³. Phonon drag and polarons are left out, and whether the crystal can be so doped or so heated isn't calculated.", "The remaining notes are on the crystal's structure and ground state.", "In a wide-gap oxide of Ti, V, Nb, Ta, Mo or W, the gap in r²SCAN is typically 0 to 15% below the measured edge of absorption, by our tests."], "caution": "Some of these results are doubtful; see the notes after them.", "structure": {"cell": {"a": 5.816, "c": 7.128}, "sites": [["Ba", "1a", 0, 0, 0], ["Ba", "2d", "1/3", "2/3", 0.3363], ["Hf", "2d", "1/3", "2/3", 0.8284], ["Ti", "1b", 0, 0, 0.5], ["O", "3e", 0.5, 0, 0], ["O", "6i", 0.162, 0.838, 0.6606]], "relaxed_in": "r²SCAN", "starting_structure": "a calculated one from the Alexandria database"}, "values": {"net_doping_per_cm3": [1e+18, 1e+19, 1e+20, 1e+21], "seebeck_coefficient_microvolt_per_K": {"300 K": [745, 547, 350, 164], "600 K": [815, 617, 419, 222], "900 K": [854, 656, 458, 260]}, "seebeck_coefficient_with_scattering_by_density_of_states_microvolt_per_K": {"300 K": [680, 482, 290, 134], "600 K": [783, 585, 387, 198], "900 K": [827, 629, 431, 236]}, "seebeck_coefficient_by_axis_microvolt_per_K": {"a": {"300 K": [746, 548, 351, 165], "600 K": [819, 621, 423, 226], "900 K": [859, 660, 462, 265]}, "c": {"300 K": [742, 544, 347, 160], "600 K": [807, 609, 411, 213], "900 K": [844, 646, 448, 250]}}, "conductivity_over_relaxation_time_1e18_per_ohm_m_s": {"300 K": [0.013, 0.13, 1.3, 13], "600 K": [0.012, 0.12, 1.2, 12], "900 K": [0.011, 0.11, 1.1, 11]}, "conductivity_over_relaxation_time_by_axis_1e18_per_ohm_m_s": {"a": {"300 K": [0.014, 0.14, 1.4, 13], "600 K": [0.013, 0.13, 1.3, 12], "900 K": [0.012, 0.12, 1.2, 11]}, "c": {"300 K": [0.013, 0.13, 1.3, 13], "600 K": [0.011, 0.11, 1.1, 11], "900 K": [0.0099, 0.099, 0.99, 9.6]}}, "fermi_level_below_the_valence_band_top_eV": {"300 K": [-0.15, -0.09, -0.03, 0.04], "600 K": [-0.37, -0.25, -0.13, 0.01], "900 K": [-0.6, -0.42, -0.24, -0.05]}, "conductivity_mass_in_electron_masses": {"300 K": [2.1, 2.1, 2.1, 2.2], "600 K": [2.3, 2.3, 2.3, 2.4], "900 K": [2.5, 2.5, 2.5, 2.6]}, "seebeck_mass_in_electron_masses": {"300 K": [7.0, 7.0, 7.0, 6.9], "600 K": [6.0, 6.1, 6.0, 5.8], "900 K": [5.5, 5.5, 5.4, 5.3]}, "highest_power_factor_over_relaxation_time_1e10_W_per_m_K2_s": {"300 K": 35, "600 K": 59, "900 K": 74}, "doping_at_that_power_factor_per_cm3": {"300 K": 1e+21, "600 K": 1e+21, "900 K": 1e+21}, "seebeck_coefficient_at_that_power_factor_microvolt_per_K": {"300 K": 164, "600 K": 222, "900 K": 260}, "gap_of_these_bands_eV": 3.08}, "ground_state": {"method": "r²SCAN", "program": "dft", "energy_above_hull_meV_per_atom": 5, "magnetic_order": "none"}, "notes_on_the_results": {"notes": ["The bands have a gap of 3.08 eV, against a gap of 3.11 eV without spin–orbit coupling.", "Within 0.3 eV of their top, the valence bands have maxima at A (one valley, shared by 2 bands), at A (one valley, 0.02 eV lower), at Γ (one valley, shared by 2 bands, 0.09 eV lower), at a point near k = (0, 0.03, 0.08) (2 valleys, 0.18 eV lower) and further off at other points. Here k is in the reciprocal axes of the conventional cell. Valleys with a barrier of under 15 meV between them count as one.", "The highest power factor is sought among the dopings of 10¹⁷ to 10²¹ per cm³ that give the coefficient the carriers' own sign, and leave the Fermi level within 0.5 eV of the gap. At 300, 600 and 900 K it is still rising at one of those limits."]}, "run_times": {"this_property": ["r²SCAN+SOC single point with band energies, 2 runs (15 atoms, 4×4×4 k-mesh): 32 s (bands at 31 k-points) and 59 s (bands at 181 k-points) on 16 vCPUs.", "BoltzTraP2, band interpolation and Boltzmann transport (15 atoms, 15 bands, 172 irreducible k-points): 7 s on 4 vCPUs (AMD EPYC).", "BoltzTraP2, band interpolation and search for valleys (15 atoms, 15 bands, 172 irreducible k-points): 3 s on 4 vCPUs (AMD EPYC).", "Together these used 25 vCPU-minutes."]}}